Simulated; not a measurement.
{"formula": "V3Mn2Ni", "space_group": "P4/mmm", "property": "magnetocrystalline anisotropy and orbital moments", "method": {"name": "r²SCAN with spin–orbit coupling, in the projected form, by second variation, summed by tetrahedra", "program": "dft", "known_error": "On 20 ferromagnetic metals in our tests, given their measured structures and orders, it had the measured easy direction for 16 and the anisotropy constant within a factor of two for 10, but another order can reverse its sign. r²SCAN has no unique form for spins that can tilt. On 60 random magnets with small cells, in the DFT code but with smearing, older PAW data and coarser k-meshes, the spin–orbit part in its multicollinear form, which we trust less, differed from the projected form's by a median of 21%, and had the other sign for 6. In the projected form, second variation came within 10% of self-consistent runs for 56 of the 58 of those that had both."}, "notes": ["In the calculated order, spins are opposed in all of the Mn–V2 pairs at 2.55 Å and in all of the Mn–V1 pairs at 2.56 Å. An element's sites are numbered as they come in the structure. The real crystal's pattern can be another.", "The anisotropy is for 0 K, and includes the dipolar energy. We haven't tested the orbital moments against measurements.", "The remaining notes are on the crystal's structure and ground state.", "r²SCAN can give a metal moments that are too large, or that the real one lacks, and can choose the wrong order.", "r²SCAN's large moments on V made several metals' volumes over 5% too large in our tests."], "values": {"anisotropy_constant_MJ_per_m3": -0.5, "anisotropy_energy_meV_per_magnetic_atom": -0.048, "easy_plane_at_right_angles_to": "c", "direction_is_clear_of_the_k_point_error": true, "field_that_turns_it_out_of_the_plane_T": 4.6, "spin_magnetisation_T": 0.27, "orbital_moments_μB": {"spins along c": {"V1": -0.024, "V2": -0.022, "Mn": 0.011, "Ni": 0.017}, "spins along a": {"V1": -0.023, "V2": -0.02, "Mn": 0.011, "Ni": 0.021}}}, "structure": {"cell": {"a": 2.965, "c": 8.735}, "sites": [["V", "1a", 0, 0, 0], ["V", "2g", 0, 0, 0.3354], ["Mn", "2h", 0.5, 0.5, 0.1689], ["Ni", "1d", 0.5, 0.5, 0.5]], "relaxed_in": "r²SCAN", "starting_structure": "a calculated one from the Alexandria database"}, "ground_state": {"method": "r²SCAN", "program": "dft", "energy_above_hull_meV_per_atom": 88, "magnetic_order": "ferrimagnetic"}, "notes_on_the_results": {"notes": ["Spin–orbit coupling is added to the collinear state by second variation. In r²SCAN the spin moments within atomic spheres are V1 1.85, V2 1.71, Mn −2.51, Ni 0.49 μB. The magnetic atoms are taken to be those of V1, V2 and Mn.", "The spins lie in the plane at right angles to c. Along c they cost 0.048 meV per magnetic atom more, so K = −0.50 MJ/m³, to within about 0.09 from the k-points and how they are summed.", "In meV per magnetic atom, the energy along a less that along c is made of −0.0165 from spin–orbit coupling in second variation with smearing, −0.0175 from removing the smearing and −0.0136 from the dipolar fields between the atoms (without a sample's shape). Half the change in each element's spin–orbit energy is V +0.0031, Mn −0.0237, Ni +0.0045. That splits what two elements cause together equally between them, and would add up to the first part if second order were exact. The shares leave out what removing the smearing adds, so they are at best a rough guide to which element causes the anisotropy.", "Orbital moments are means over a site's atoms, projected on orthogonalised (Löwdin) atomic orbitals, in second variation, and positive where parallel to the atom's spin.", "As a magnet it has no easy axis, and so no magnetic hardness.", "The dipolar part is summed over the spin density of the run without spin–orbit coupling. It leaves out each atom's field on itself, taking an atom to be all the points that lie nearest to it. With touching spheres as the atoms, it would be −0.0133 meV per magnetic atom, in place of −0.0136.", "In its projected form, r²SCAN sees the spin density only along the direction that is being tested, so a tilt of the spins away from that direction has no exchange field.", "The finest k-mesh has 13,122 points. The directions' energies are summed on it by tetrahedra, which have no smearing but converge more slowly with the k-mesh. The density, the spin and orbital moments and the elements' shares have a Gaussian smearing of 0.1 eV. The PAW data and the cutoff, of 528 eV, are the defaults of the DFT code."]}, "run_times": {"this_property": ["r²SCAN single point (6 atoms, 486 k-points, spin-polarised): 10 s on 4 vCPUs (Intel Xeon).", "NumPy and SciPy, dipolar sum over the spin density: 2 s on 4 vCPUs (Intel Xeon).", "r²SCAN single point with force-theorem magnetic anisotropy, continued from the converged state, 2 runs (6 atoms, 486 k-points, spin-polarised): 85 s (3,888-point k-mesh for the non-self-consistent bands) and 3.5 min (13,122-point k-mesh for the non-self-consistent bands) on 4 vCPUs (Intel Xeon).", "Together these used 21 vCPU-minutes."]}}